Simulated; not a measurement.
{"formula": "VNi2Pd6", "space_group": "C2/m", "property": "magnetocrystalline anisotropy and orbital moments", "method": {"name": "r²SCAN with spin–orbit coupling, in the projected form, by second variation, summed by tetrahedra, without the spins' canting", "program": "dft", "known_error": "On 20 ferromagnetic metals in our tests, given their measured structures and orders, it had the measured easy direction for 16 and the anisotropy constant within a factor of two for 10, but another order can reverse its sign. r²SCAN has no unique form for spins that can tilt. On 60 random magnets with small cells, in the DFT code but with smearing, older PAW data and coarser k-meshes, the spin–orbit part in its multicollinear form, which we trust less, differed from the projected form's by a median of 21%, and had the other sign for 6."}, "notes": ["The anisotropy is for 0 K, and includes the dipolar energy. We haven't tested the orbital moments against measurements.", "An element's sites are numbered as they come in the structure.", "The remaining notes are on the crystal's structure and ground state.", "r²SCAN can give a metal moments that are too large, or that the real one lacks, and can choose the wrong order."], "caution": "Some of these results are doubtful; see the notes after them.", "values": {"anisotropy_constant_MJ_per_m3": 0.032, "anisotropy_energy_meV_per_magnetic_atom": 0.0084, "easy_axis": "b", "hard_axis": "[1 0 0.22]", "direction_is_clear_of_the_k_point_error": false, "spin_magnetisation_T": 0.07, "orbital_moments_μB": {"spins along b": {"V": 0.015, "Ni": 0.08, "Pd1": 0.017, "Pd2": 0.018, "Pd3": 0.015}, "spins along [0.09 0 1]": {"V": -0.009, "Ni": 0.074, "Pd1": 0.019, "Pd2": 0.017, "Pd3": 0.014}}}, "structure": {"cell": {"a": 8.427, "b": 3.872, "c": 7.988, "beta": 107.15}, "sites": [["V", "2a", 0, 0, 0], ["Ni", "4i", 0.3364, 0, 0.7805], ["Pd", "4i", 0.0013, 0, 0.6795], ["Pd", "4i", 0.3318, 0, 0.4439], ["Pd", "4i", 0.3356, 0, 0.1041]], "relaxed_in": "r²SCAN", "starting_structure": "a calculated one from the Alexandria database"}, "ground_state": {"method": "r²SCAN", "program": "dft", "energy_above_hull_meV_per_atom": 55, "magnetic_order": "ferrimagnetic"}, "notes_on_the_results": {"notes": ["In the calculated order, spins are opposed in all of the Ni–V pairs at 2.70 Å and in all at 3.75 Å. The real crystal's pattern can be another.", "Spin–orbit coupling is added to the collinear state by second variation. In r²SCAN the spin moments within atomic spheres are V −1.37, Ni 0.87, Pd1 0.10, Pd2 0.17, Pd3 0.10 μB. The magnetic atoms are taken to be those of V and Ni.", "The easiest direction comes out as b. Spins along [0.09 0 1] cost 0.0084 meV per magnetic atom more, and along [1 0 0.22], the hardest, 0.1317. The barrier between the first two is K = 0.032 MJ/m³, to within about 0.022 from the k-points and how they are summed. K is too near its error, so which direction is easier isn't settled.", "In meV per magnetic atom, the energy along [0.09 0 1] less that along b is made of −0.0040 from spin–orbit coupling in second variation with smearing, +0.0114 from removing the smearing and +0.0009 from the dipolar fields between the atoms (without a sample's shape). Half the change in each element's spin–orbit energy is V −0.0087, Ni −0.0373, Pd +0.0526. That splits what two elements cause together equally between them, and would add up to the first part if second order were exact. Here the shares add up to +0.0066, which is far from it, so they are at best a rough guide to which element causes the anisotropy.", "Orbital moments are means over a site's atoms, projected on orthogonalised (Löwdin) atomic orbitals, in second variation, and positive where parallel to the atom's spin.", "The anisotropy field 2|K|/M would be 1.20 T and the hardness 2.98, but no field, magnetic hardness or energy product is given as a value, since K's sign isn't settled.", "The elements' parts nearly cancel, so second variation may be far off a self-consistent result.", "The dipolar part is summed over the spin density of the run without spin–orbit coupling. It leaves out each atom's field on itself, taking an atom to be all the points that lie nearest to it.", "In its projected form, r²SCAN sees the spin density only along the direction that is being tested, so a tilt of the spins away from that direction has no exchange field. Symmetry lets the spins cant when they lie along some of these directions. The projected form leaves out the energy of that canting, which can exceed the whole anisotropy, and reverse its sign.", "The finest k-mesh has 2,400 points. The directions' energies are summed on it by tetrahedra, which have no smearing but converge more slowly with the k-mesh. The density, the spin and orbital moments and the elements' shares have a Gaussian smearing of 0.1 eV. The PAW data and the cutoff, of 528 eV, are the defaults of the DFT code."]}, "run_times": {"this_property": ["r²SCAN single point (9 atoms, 300 k-points, spin-polarised): 51 s on 8 vCPUs (Intel Xeon).", "NumPy and SciPy, dipolar sum over the spin density: 6 s on 8 vCPUs (Intel Xeon).", "r²SCAN single point with force-theorem magnetic anisotropy, continued from the converged state, 2 runs (9 atoms, 300 k-points, spin-polarised): 2.1 min and 7.9 min (2,400-point k-mesh for the non-self-consistent bands) on 8 vCPUs (Intel Xeon).", "Together these used 88 vCPU-minutes."]}}